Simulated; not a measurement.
{"formula": "Ba5Pd2Ag", "space_group": "I4/mcm", "property": "optical response and colour of a metal", "method": {"name": "r²SCAN", "program": "dft", "known_error": "In our tests on 21 metals, its reflectance near 633 nm missed the measured one by 4 percentage points in the median, but by 19 to 28 in copper, TiN and AuAl₂, and in an earlier test by 38 in VN."}, "notes": ["The spectrum is that of independent particles, without local fields or spin–orbit coupling. The free electrons' damping isn't calculated, but taken as 0.1 eV. The transitions between bands are smeared by 0.1 eV, and their lifetimes, which would smooth peaks and dips, are left out.", "A reflectance is a flat surface's at normal incidence, and the colour is that of its mirror reflection in daylight. They and ε are means over polarisations. The film is free-standing and has that mean ε, and the sunlight is AM1.5G. The sphere is far smaller than the wavelength, and a value for a range is a mean over photon energy. The dip is the lowest clear local minimum from 390 to 750 nm, and its place is only rough.", "The lowest plasmon is taken as the first energy at which ε₁ rises through zero with an ε₂ under 2, or under 5 if that zero is sharp. The strongest peak of energy loss can lie far higher."], "values": {"unscreened_plasma_energy_of_free_electrons_eV": 1.76, "least_unscreened_plasma_energy_over_polarisations_eV": 1.51, "polarisation_of_plasmon_and_onset": "along c", "lowest_plasmon_eV": 7.27, "interband_onset_eV": null, "reflectance_percent": {"450 nm": 37, "550 nm": 52, "633 nm": 59, "650 nm": 59}, "permittivity_at_633_nm": {"ε1": -6.3, "ε2": 11}, "dip_in_reflectance": {"wavelength_nm": 420, "reflectance_percent": 36}, "interband_ε2": {"0.5 eV": 62, "0.75 eV": 38, "1 eV": 29, "1.25 eV": 19, "1.5 eV": 16, "2 eV": 10, "3 eV": 6.8, "5 eV": 2.7}, "plasmonic_quality_−ε1/ε2_at_633_nm": 0.55, "colour_CIELAB": {"L*": 77, "a*": 1, "b*": 15, "C*": 15}, "sunlight_absorbed_by_an_opaque_piece_percent": 45, "daylight_through_a_10_nm_film_percent": 45, "width_of_hyperbolic_range_eV": 0.0, "absorption_of_a_small_sphere_in_water_um2_per_um3": {"400 to 700 nm": 32, "700 to 1350 nm": 7.7}, "mean_interband_ε2_from_800_to_2500_nm": 30}, "structure": {"cell": {"a": 8.595, "c": 16.259}, "sites": [["Ba", "4c", 0, 0, 0], ["Ba", "16l", 0.1709, 0.6709, 0.1349], ["Pd", "8h", 0.3802, 0.8802, 0], ["Ag", "4a", 0, 0, 0.25]], "relaxed_in": "r²SCAN", "starting_structure": "a calculated one from the Alexandria database"}, "ground_state": {"method": "r²SCAN", "program": "dft", "energy_above_hull_meV_per_atom": 25, "magnetic_order": "none"}, "notes_on_the_results": {"notes": ["The free electrons' plasma energy is 1.76 eV (1.5 across c and 2.2 along c). The plasmon is given for light polarised along c, where the crystal conducts best. That polarisation's ε₁ first rises through zero at 2.86 eV, but with an ε₂ of 4.3 that is too damped to count as a plasmon. With such a loss a zero counts only if its width is under a fifth of its energy, and this one's width is 0.91 eV. The lowest zero that is sharp, or has little loss, is the plasmon at 7.27 eV. By axis, the lowest plasmons are: 7.54 eV across c and 7.27 eV (a zero at 2.86 eV is too damped) along c.", "For light polarised along c, the ε₂ of the transitions between bands is already over 1 at 0.3 eV, the lowest energy that is looked at, so no onset is given. A clear window, in which it stays under 1 just above the plasmon, is looked for only where the plasmon lies under 5 eV.", "Between 0.5 and 5 eV, a small sphere of it in water absorbs with its most prominent peak at 2.61 eV, where its cross-section for each volume is 43 μm² per μm³ and ε is −2.1 + 4.7i for the polarisation that absorbs most. By 5 eV that cross-section has risen further, to 114. The sphere's plasmon needs ε₁ near −3.5 and a small ε₂.", "From 2.86 eV to 3.32 eV, ε₁ is negative for one polarisation and positive for another, and that is the widest of several such stretches. But to count as hyperbolic it has to be larger in size than ε₂ in both, and no such range is 0.05 eV wide. Within that stretch it comes nearest at 3.13 eV, where ε is −1.4 + 7.7i across c and 1.2 + 6.6i along c."]}, "run_times": {"this_property": ["r²SCAN single point with independent-particle optics (16 atoms, 5×5×5 k-mesh, 334 bands, k·p interpolation between the k-points): 4.0 min on 4 vCPUs (Intel Xeon)."]}}